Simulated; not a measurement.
{"material": "amorphous SiO₂/largely crystalline HfO₂ with an oxide layer of 75% Ag and 25% C", "family": "dipole layers between amorphous silica and largely crystalline hafnia", "design": {"dopant": "C", "codopant": "Ag", "share": 75}, "added_cations_1e14_per_cm2": {"Ag": 5.44, "C": 1.81}, "method": "Learned potentials made this structure. NEP89 quenched the two films, and PET-MAD relaxed them, and then, with every mass set to 25 u, melted the middle of the stack at 5000 K, held it at 3200 K for 4.5 ps, cooled it to 1400 K in 9 ps and then to 100 K, and relaxed it. r²SCAN at 500 eV (PAW, Γ point, dipole correction) then relaxed it for up to 12 steps, towards 0.12 eV/Å. Atoms tagged 0 stayed where the potentials put them, and those tagged 2 moved as one body. The undoped stacks' and crystalline oxides' values were calculated beforehand in the DFT code, with the same PAW files. A threshold shift is the vacuum step of a blank, which is the same stack with a layer of HfO₂, less this stack's. In trials with C alone, no chain of bonds joined the silica to the hafnia in 12 of 16 cells. The shift of such a cell is that of two separate faces with the oxide between them, and not of a bonded gate stack. About half of the carbon was free CO₂.", "check_against_measurements": "This method missed its check: for six elements, differences between mean shifts were 0.32 V off, where 0.25 was allowed and predicting no change gives 0.44. That supports a large change's direction, and not its size. The other quantities are unchecked. No measured shift was compared for Ag. No measured shift was compared for C.", "limits": "There is no silicon channel, gate metal or fixed charge, and the layer was put at the interface by hand. The potentials have no explicit long-range electrostatics. PET-MAD's energies favour large dipoles more than r²SCAN's do, so it probably exaggerates differences between layers. The slab's free faces can set its gap. The melt's height is fixed by an assumed volume for each oxide, which the added thickness mostly repeats.", "note": "This is one small glass. Its step scatters from glass to glass by 0.6 to 1.2 V, depending on the layer, so only the mean of many is a prediction. A state's shares are as the DFT code divides it among the atoms, and another division would give other shares.", "zero_of_the_shifts": "The blank only adds HfO₂ to HfO₂, which should shift nothing, yet its vacuum step lies 0.26 ± 0.05 V from that of the stack with no layer, for an unknown cause. So the zero of these shifts is unsure by about that much, and those from the blank were mostly more negative than the measured ones.", "threshold_shift_of_all_cells_V": {"mean": -0.906, "standard_error": 0.093, "cells": 125, "mean_from_the_stack_with_no_layer": -0.631}, "r2SCAN": {"vacuum_step_hafnia_less_silica_eV": -0.771, "slab_gap_eV": 2.497, "highest_filled_state_shares": {"O": 0.42, "Si": 0.01, "Hf": 0.01, "Ag": 0.55, "C": 0.01}, "lowest_empty_state_shares": {"O": 0.37, "Si": 0.02, "Hf": 0.03, "Ag": 0.58, "C": 0.0}, "threshold_shift_V": -1.134, "largest_force_left_eV_per_angstrom": 0.208, "dopants": {"Ag": {"effective_coordination_number": 3.1, "oxygen_bond_angstrom": 2.327, "share_of_its_oxygens_on_Si": 0.45, "share_of_its_oxygens_on_Hf": 0.75}, "C": {"effective_coordination_number": 2.91, "oxygen_bond_angstrom": 1.281, "share_of_its_oxygens_on_Si": 0.0, "share_of_its_oxygens_on_Hf": 0.83}}, "Si_O_Si_bridges": 43, "oxygens_on_one_Si": 10, "O_O_bonds": 0}, "structure_from_the_learned_potentials": {"cell_angstrom": [10.5, 10.5, 29.0], "elements": "O O O O O Si O Si O O O O Si O Si O Si O Si O O O O Si O Si Si Si O Si O O O Si O Si Si O Si Si O O Si O O Si O Si O O O O O O O Si Si O O O O Si O O O O O O Si O O Si O Hf O O O O Hf Hf O O Hf O O Hf O O Hf O Hf O O O O O Hf O Hf O O O O O O O Hf O O O Hf Hf Hf O O Hf O Hf Hf O O O Hf Hf Hf O O O O O O Hf Hf Hf O O Hf O O O O O O Hf O O Ag Ag O Ag Ag C Ag C O O O O Ag", "tags": "000101110101011001100000000101101110000000101101110011000101111110111101122221211211221121212222121122221221211221121212221111222112111211111212111111111111111", "positions_angstrom": [[1.98, 3.914, 7.977], [7.871, 2.614, 8.094], [5.545, 5.747, 6.599], [5.425, 8.434, 10.537], [4.013, 0.08, 6.018], [1.47, 1.649, 12.03], [3.755, 4.569, 10.63], [0.638, 4.548, 11.83], [9.98, 6.447, 5.217], [7.105, 4.719, 12.423], [4.756, 4.007, 8.366], [6.77, 2.263, 13.383], [0.583, 4.335, 8.706], [7.408, 9.776, 9.421], [4.715, 9.719, 11.27], [0.914, 9.46, 8.956], [7.845, 2.907, 6.479], [0.378, 2.886, 12.004], [2.084, 10.462, 9.578], [8.814, 4.104, 5.958], [8.344, 1.584, 5.644], [6.611, 7.559, 8.276], [1.002, 4.284, 5.563], [5.262, 9.753, 6.634], [1.362, 9.98, 6.442], [8.335, 0.04, 6.166], [10.143, 5.045, 6.057], [1.008, 0.475, 15.011], [5.351, 8.254, 6.011], [5.101, 8.774, 14.161], [1.295, 0.865, 13.436], [2.798, 0.661, 8.27], [10.094, 5.294, 12.735], [7.46, 0.221, 10.75], [4.965, 9.794, 15.445], [9.176, 7.733, 5.855], [5.084, 4.227, 6.797], [10.095, 8.07, 7.152], [2.203, 3.553, 6.388], [0.196, 9.522, 7.507], [6.27, 3.27, 6.229], [4.989, 9.603, 8.222], [6.121, 3.418, 12.5], [9.394, 0.018, 7.421], [8.312, 1.587, 10.428], [5.166, 4.265, 9.899], [2.123, 1.965, 6.084], [3.402, 3.87, 12.039], [8.232, 9.928, 11.934], [6.243, 5.465, 10.02], [6.756, 10.362, 6.506], [8.835, 9.25, 5.237], [4.441, 9.438, 12.822], [5.856, 0.396, 11.131], [10.26, 2.956, 8.879], [2.582, 0.539, 6.671], [6.294, 7.138, 6.728], [3.296, 9.918, 10.512], [7.734, 7.048, 6.047], [4.052, 7.659, 14.748], [8.504, 4.234, 10.237], [7.567, 5.362, 10.986], [6.571, 8.22, 13.802], [2.131, 4.728, 12.563], [1.228, 0.836, 10.661], [10.331, 5.324, 7.659], [5.795, 3.089, 10.888], [0.803, 4.899, 10.234], [8.73, 2.822, 9.44], [4.65, 3.927, 13.079], [3.7, 4.014, 5.98], [6.125, 8.822, 9.122], [5.378, 10.104, 19.514], [1.746, 7.43, 22.256], [5.244, 0.747, 23.783], [10.496, 1.06, 21.957], [5.243, 3.554, 23.721], [10.184, 5.36, 18.566], [8.747, 2.18, 22.25], [3.463, 3.741, 19.624], [2.947, 2.315, 11.934], [1.744, 0.747, 23.778], [3.36, 8.81, 16.283], [0.068, 2.583, 18.016], [5.248, 8.807, 23.729], [5.247, 7.431, 22.26], [1.691, 7.663, 20.071], [1.826, 10.179, 19.725], [3.497, 10.096, 23.355], [10.448, 0.107, 18.129], [10.498, 10.098, 23.353], [3.502, 10.339, 17.792], [3.496, 1.061, 21.963], [8.746, 5.994, 23.78], [5.241, 5.993, 23.783], [7.0, 8.839, 21.778], [1.725, 1.167, 18.256], [10.496, 6.313, 21.961], [0.114, 3.775, 19.662], [3.229, 7.731, 17.974], [1.744, 5.994, 23.776], [3.496, 6.314, 21.96], [1.742, 3.554, 23.716], [6.995, 6.315, 21.968], [8.295, 9.222, 16.762], [3.489, 3.584, 21.766], [10.493, 4.843, 23.345], [5.053, 2.352, 20.069], [10.496, 8.834, 21.775], [1.673, 9.488, 15.438], [1.407, 6.47, 18.332], [3.492, 4.844, 23.347], [5.245, 2.179, 22.254], [8.921, 2.494, 20.02], [1.665, 1.492, 16.075], [6.997, 10.097, 23.359], [3.46, 2.399, 18.068], [1.745, 2.179, 22.247], [8.835, 1.32, 18.442], [1.749, 8.805, 23.724], [8.745, 3.555, 23.72], [10.491, 3.585, 21.762], [10.19, 8.551, 15.946], [5.119, 1.24, 18.445], [10.414, 9.145, 19.653], [0.121, 8.074, 18.022], [6.994, 3.588, 21.768], [6.996, 1.065, 21.969], [8.748, 8.806, 23.732], [8.538, 7.072, 16.491], [4.88, 5.325, 16.413], [6.994, 4.844, 23.352], [6.955, 8.723, 19.737], [3.504, 8.922, 19.61], [8.736, 7.73, 20.136], [8.751, 0.748, 23.78], [8.229, 8.145, 12.772], [1.841, 4.951, 19.825], [8.45, 10.222, 19.593], [6.95, 1.545, 17.609], [5.219, 7.687, 20.158], [3.505, 8.837, 21.773], [9.984, 0.056, 15.268], [8.747, 7.433, 22.261], [9.648, 8.015, 14.09], [4.963, 4.863, 18.612], [6.789, 1.698, 15.451], [3.265, 5.512, 14.741], [6.898, 7.823, 17.824], [1.486, 3.752, 16.06], [0.473, 5.885, 14.554], [4.338, 5.102, 17.489], [8.931, 2.405, 13.04], [7.886, 8.026, 17.01], [1.759, 2.39, 20.017], [1.209, 6.902, 16.204], [8.15, 6.82, 11.285], [3.002, 4.989, 17.617], [7.938, 5.668, 18.726]]}, "structure_after_r2SCAN": {"cell_angstrom": [10.5, 10.5, 29.0], "elements": "O O O O O Si O Si O O O O Si O Si O Si O Si O O O O Si O Si Si Si O Si O O O Si O Si Si O Si Si O O Si O O Si O Si O O O O O O O Si Si O O O O Si O O O O O O Si O O Si O Hf O O O O Hf Hf O O Hf O O Hf O O Hf O Hf O O O O O Hf O Hf O O O O O O O Hf O O O Hf Hf Hf O O Hf O Hf Hf O O O Hf Hf Hf O O O O O O Hf Hf Hf O O Hf O O O O O O Hf O O Ag Ag O Ag Ag C Ag C O O O O Ag", "tags": "000101110101011001100000000101101110000000101101110011000101111110111101122221211211221121212222121122221221211221121212221111222112111211111212111111111111111", "positions_angstrom": [[1.98, 3.914, 7.977], [7.871, 2.614, 8.094], [5.545, 5.747, 6.599], [5.42, 8.52, 10.552], [4.013, 0.08, 6.018], [1.381, 1.867, 11.791], [3.752, 4.856, 10.574], [0.53, 4.661, 11.771], [9.98, 6.447, 5.217], [7.033, 4.762, 12.375], [4.756, 4.007, 8.366], [6.548, 2.282, 13.292], [0.583, 4.335, 8.706], [7.417, 9.79, 9.378], [4.662, 9.853, 11.16], [0.914, 9.46, 8.956], [7.845, 2.907, 6.479], [0.239, 3.028, 11.88], [2.037, 10.498, 9.545], [8.814, 4.104, 5.958], [8.344, 1.584, 5.644], [6.611, 7.559, 8.276], [1.002, 4.284, 5.563], [5.262, 9.753, 6.634], [1.362, 9.98, 6.442], [8.335, 0.04, 6.166], [10.143, 5.045, 6.057], [0.81, 0.824, 14.682], [5.351, 8.254, 6.011], [4.853, 8.842, 14.02], [1.324, 1.016, 13.159], [2.798, 0.661, 8.27], [10.013, 5.486, 12.639], [7.354, 0.31, 10.648], [4.709, 9.773, 15.366], [9.176, 7.733, 5.855], [5.084, 4.227, 6.797], [10.095, 8.07, 7.152], [2.203, 3.553, 6.388], [0.196, 9.522, 7.507], [6.27, 3.27, 6.229], [4.989, 9.603, 8.222], [6.005, 3.492, 12.453], [9.394, 0.018, 7.421], [8.286, 1.63, 10.424], [5.131, 4.388, 9.867], [2.123, 1.965, 6.084], [3.326, 4.061, 11.91], [7.953, 10.013, 11.935], [6.263, 5.526, 9.94], [6.756, 10.362, 6.506], [8.835, 9.25, 5.237], [4.458, 9.764, 12.742], [5.733, 0.556, 10.844], [10.26, 2.956, 8.879], [2.582, 0.539, 6.671], [6.294, 7.138, 6.728], [3.196, 9.924, 10.502], [7.734, 7.048, 6.047], [3.597, 7.86, 14.367], [8.497, 4.276, 10.216], [7.541, 5.394, 10.955], [6.298, 8.178, 13.738], [2.034, 4.846, 12.493], [1.148, 0.977, 10.481], [10.331, 5.324, 7.659], [5.675, 3.189, 10.844], [0.771, 4.994, 10.18], [8.726, 2.86, 9.439], [4.531, 4.048, 12.999], [3.7, 4.014, 5.98], [6.13, 8.829, 9.115], [4.904, 10.464, 19.235], [1.264, 7.777, 21.882], [4.761, 1.094, 23.41], [10.013, 1.408, 21.583], [4.76, 3.901, 23.347], [9.812, 5.609, 18.082], [8.264, 2.527, 21.877], [3.016, 4.043, 19.263], [2.844, 2.541, 11.631], [1.261, 1.095, 23.405], [2.908, 8.884, 16.011], [-0.369, 2.833, 17.638], [4.765, 9.154, 23.356], [4.765, 7.778, 21.886], [1.203, 7.997, 19.729], [1.322, 10.51, 19.355], [3.014, 10.443, 22.981], [10.015, 0.319, 17.589], [10.015, 10.445, 22.979], [3.054, 10.574, 17.449], [3.013, 1.409, 21.589], [8.264, 6.342, 23.407], [4.759, 6.341, 23.409], [6.518, 9.186, 21.404], [1.287, 1.464, 17.881], [10.013, 6.661, 21.587], [-0.342, 4.061, 19.271], [2.874, 7.963, 17.772], [1.262, 6.341, 23.403], [3.013, 6.662, 21.587], [1.26, 3.902, 23.342], [6.513, 6.662, 21.594], [7.858, 9.716, 16.173], [3.007, 3.931, 21.392], [10.011, 5.19, 22.972], [4.58, 2.678, 19.704], [10.013, 9.182, 21.401], [1.334, 9.86, 15.232], [1.026, 6.773, 18.048], [3.009, 5.191, 22.973], [4.762, 2.527, 21.88], [8.479, 2.786, 19.625], [1.352, 1.884, 15.745], [6.515, 10.444, 22.985], [3.012, 2.696, 17.708], [1.262, 2.526, 21.874], [8.391, 1.608, 18.042], [1.267, 9.152, 23.351], [8.262, 3.903, 23.346], [10.008, 3.932, 21.389], [9.879, 9.033, 15.754], [4.672, 1.544, 18.092], [9.964, 9.457, 19.285], [-0.361, 8.304, 17.714], [6.511, 3.936, 21.394], [6.514, 1.412, 21.596], [8.265, 9.154, 23.359], [8.098, 7.546, 16.247], [4.581, 5.809, 16.221], [6.512, 5.192, 22.978], [6.478, 9.065, 19.378], [3.075, 9.286, 19.276], [8.227, 8.025, 19.747], [8.268, 1.095, 23.406], [7.965, 8.2, 12.699], [1.385, 5.262, 19.477], [8.061, 10.517, 19.203], [6.507, 1.818, 17.326], [4.767, 8.032, 19.784], [3.022, 9.185, 21.4], [9.738, 0.484, 14.79], [8.265, 7.781, 21.887], [9.432, 8.285, 13.958], [4.562, 5.226, 18.392], [6.217, 1.004, 15.081], [3.038, 5.648, 14.524], [6.408, 8.495, 17.368], [1.056, 4.092, 15.745], [0.327, 6.337, 14.351], [3.994, 5.5, 17.256], [8.696, 1.727, 13.257], [7.423, 8.557, 16.579], [1.287, 2.71, 19.64], [1.097, 7.456, 15.943], [8.078, 6.881, 11.235], [2.655, 5.315, 17.299], [7.61, 6.145, 18.286]]}, "run_times": ["melt and quench of 2 cells with the learned potential PET-MAD, 64 runs (159 atoms): 2,135 to 7,452 s each on 4 vCPUs (AMD EPYC, Intel Xeon).", "r²SCAN relaxation, 126 runs (159 atoms): 114 to 886 s each on 16 vCPUs (AMD EPYC, Intel Xeon).", "HSE06 single point, 4 runs (159 atoms): 567 to 666 s each on 16 vCPUs (AMD EPYC, Intel Xeon)."]}